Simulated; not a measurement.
{"formula": "C6H4Cu2N4S2", "space_group": "P2_1/c", "property": "refractive index and optical absorption", "method": {"name": "r²SCAN+rVV10 by independent particles, moved to HSE06's gap, without excitons, local fields, phonons or spin–orbit coupling", "program": "dft", "known_error": "In our tests on 54 crystals with direct gaps over 1.2 eV, it missed the refractive index measured below the gap by 3% on average, while Abbe numbers were about a quarter too high, and absorption near the edge was often only half the measured."}, "notes": ["Local fields, which are strong in a molecule or a molecular ion, would lower the index most along its bonds, and can halve the birefringence.", "The onsets share the error of HSE06's gap. In our tests on 80 compounds of Cu or Ag, HSE06 missed the measured gap by 0.35 eV on average, and was usually too narrow.", "Coordinates of k are in the reciprocal axes of the conventional cell.", "The remaining notes are on the crystal's structure and ground state.", "r²SCAN+rVV10 puts Cu's and Ag's filled d levels too high, so such a compound's gap is typically 0.6 to 1.1 eV too narrow, and can close."], "values": {"refractive_index_at_long_wavelengths": 2.05, "electronic_permittivity": 4.19, "refractive_index_at_589_nm": 2.3, "refractive_index_at_589_nm_by_polarisation": {"along c": 2.12, "along b": 2.27, "perpendicular to the bc plane": 2.51}, "birefringence_at_long_wavelengths": 0.51, "birefringence_at_589_nm": 0.388, "abbe_number": null, "onset_of_direct_absorption_at_1_per_μm_eV": 2.12, "onset_above_band_gap_eV": 0.05, "onset_of_direct_absorption_at_10_per_μm_eV": 3.33, "direct_absorption_at_589_nm_per_μm": 0.75, "efficiency_of_an_ideal_solar_cell_0.5_μm_thick_by_direct_absorption_percent": 19.6}, "structure": {"cell": {"a": 5.729, "b": 13.639, "c": 6.394, "beta": 113.13}, "sites": [["Cu", "4e", 0.1814, 0.1785, 0.1295], ["C", "4e", 0.2498, 0.5034, 0.8814], ["C", "4e", 0.3729, 0.5753, 0.0383], ["C", "4e", 0.3979, 0.6705, 0.5586], ["N", "4e", 0.1757, 0.6681, 0.4734], ["N", "4e", 0.3751, 0.0725, 0.3419], ["H", "4e", 0.0464, 0.5064, 0.7845], ["H", "4e", 0.2692, 0.6365, 0.0685], ["S", "4e", 0.29, 0.1734, 0.8188]], "relaxed_in": "r²SCAN+rVV10", "starting_structure": "a measured one from the Crystallography Open Database"}, "ground_state": {"method": "r²SCAN+rVV10", "program": "dft", "energy_above_hull_meV_per_atom": 268, "magnetic_order": "none"}, "notes_on_the_results": {"notes": ["Every transition is moved up by 1.01 eV, which makes the least direct gap 2.08 eV, as in HSE06. The band gap in HSE06 is 2.06 eV, and without phonons nothing is absorbed between the two.", "The transition across r²SCAN+rVV10's least direct gap, at the zone-boundary point k = (0.5, 0, 0), is weak: its Kane energy 2|p|²/m is 0.05 eV, as a mean over polarisations. That is summed over the 2 transitions within about 0.03 eV of the lowest. The first transition at that point whose mean Kane energy is 1 eV or more lies 2.65 eV higher.", "Some polarisation reaches 1 per μm at 2.08 eV, and at 2.76 eV all of them do, a spread of 0.68 eV. The first polarisation lies along b and the last at 4° from a, 90° apart.", "Up to 9 eV, the mean ε₂, smoothed, has 7 peaks, of which the lowest in energy and the most prominent are 0.86 at 2.4 eV, 2.0 at 3.8 eV, 7.0 at 4.9 eV and 4.6 at 8.4 eV.", "Light of 589 nm lies above the direct gap, so the index there is the real part of a complex one, which we haven't tested and which can change fast with the wavelength. The mean index doesn't rise from 656 nm to 486, where it is 2.18 and 2.16, so it has no Abbe number.", "Sunlight (AM1.5G) offers 13.2 mA/cm² above the band gap of 2.06 eV, of which a film 500 nm thick on a mirror, with no reflection at its front, absorbs 12.1. With only the radiative loss of a perfect absorber with that gap, a film's efficiency would be 19.6%."]}, "run_times": {"this_property": ["HSE06 single point with band energies (36 atoms, 40 k-points, bands at 5 k-points): 39 s on 32 vCPUs (AMD EPYC).", "r²SCAN+rVV10 single point with independent-particle optics, 2 runs (36 atoms, 48 k-points): 25 s (1 k-point for the optics, 46 empty bands) and 9.5 min (102 empty bands) on 16 vCPUs (AMD EPYC).", "Together these used 3.0 vCPU-hours."]}}